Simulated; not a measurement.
{"formula": "SrRh6P4", "space_group": "P-6m2", "property": "optical response and colour of a metal", "method": {"name": "r²SCAN", "program": "dft", "known_error": "In our tests on 21 metals, its reflectance near 633 nm missed the measured one by 4 percentage points in the median, but by 19 to 28 in copper, TiN and AuAl₂, and in an earlier test by 38 in VN."}, "notes": ["The spectrum is that of independent particles, without local fields or spin–orbit coupling. The free electrons' damping isn't calculated, but taken as 0.1 eV. The transitions between bands are smeared by 0.1 eV, and their lifetimes, which would smooth peaks and dips, are left out.", "A reflectance is a flat surface's at normal incidence, and the colour is that of its mirror reflection in daylight. They and ε are means over polarisations. The film is free-standing and has that mean ε, and the sunlight is AM1.5G. The sphere is far smaller than the wavelength, and a value for a range is a mean over photon energy.", "The lowest plasmon is taken as the first energy at which ε₁ rises through zero with an ε₂ under 2, or under 5 if that zero is sharp. The strongest peak of energy loss can lie far higher. Over 8 eV ε₁ often grazes zero, so the plasmon can be many eV wide, and another zero could have counted. Its energy hasn't been tested against measurement."], "values": {"unscreened_plasma_energy_of_free_electrons_eV": 3.06, "polarisation_of_plasmon_and_onset": "none, as they are those of the mean ε", "lowest_plasmon_eV": 18.81, "interband_onset_eV": null, "reflectance_percent": {"450 nm": 54, "550 nm": 50, "633 nm": 51, "650 nm": 51}, "permittivity_at_633_nm": {"ε1": 7.1, "ε2": 22}, "interband_ε2": {"0.5 eV": 54, "0.75 eV": 29, "1 eV": 18, "1.25 eV": 17, "1.5 eV": 20, "2 eV": 21, "3 eV": 14, "5 eV": 8.4}, "colour_CIELAB": {"L*": 76, "a*": 1, "b*": -3, "C*": 3}, "sunlight_absorbed_by_an_opaque_piece_percent": 48, "daylight_through_a_10_nm_film_percent": 21, "width_of_hyperbolic_range_eV": 0.0, "absorption_of_a_small_sphere_in_water_um2_per_um3": {"400 to 700 nm": 12, "700 to 1350 nm": 5.1}, "mean_interband_ε2_from_800_to_2500_nm": 24}, "structure": {"cell": {"a": 7.013, "c": 3.722}, "sites": [["Sr", "1a", 0, 0, 0], ["Rh", "3j", 0.5336, 0.4664, 0], ["Rh", "3k", 0.2011, 0.7989, 0.5], ["P", "1c", "1/3", "2/3", 0], ["P", "3k", 0.8086, 0.1914, 0.5]], "relaxed_in": "r²SCAN", "starting_structure": "a calculated one from the Open Quantum Materials Database"}, "ground_state": {"method": "r²SCAN", "program": "dft", "energy_above_hull_meV_per_atom": 102, "magnetic_order": "none"}, "notes_on_the_results": {"notes": ["The mean ε₁ first rises through zero at 0.98 eV, but with an ε₂ of 20 that is too damped to count as a plasmon. The lowest zero that is sharp, or has little loss, is the plasmon at 18.81 eV.", "Up to 8 eV, the mean ε₂ of the transitions between bands has a local peak of 23 at 1.8 eV. It is already over 1 at 0.3 eV, the lowest energy that is looked at, so no onset is given. A clear window, in which it stays under 1 just above the plasmon, is looked for only where the plasmon lies under 5 eV.", "At 633 nm, depending on the polarisation, it reflects 53% across c and 46% along c, a contrast of 7 points.", "The absorption of a small sphere of it in water has no strong, clear peak between 0.5 and 5 eV, but rises to 51 μm² per μm³ by 5 eV. The sphere's plasmon needs ε₁ near −3.5 and a small ε₂.", "From 2.66 eV to 3.63 eV, ε₁ is negative for one polarisation and positive for another, and that is the widest of several such stretches. But to count as hyperbolic it has to be larger in size than ε₂ in both, and no such range is 0.05 eV wide. Within that stretch it comes nearest at 3.00 eV, where ε is −2.1 + 15i across c and 2.0 + 14i along c."]}, "run_times": {"this_property": ["r²SCAN single point with independent-particle optics (11 atoms, 432 k-points, 152 bands, k·p interpolation between the k-points): 3.2 min on 4 vCPUs (Intel Xeon)."]}}